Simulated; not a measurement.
{"formula": "Y5ScIn6", "space_group": "Immm", "property": "Bader charges", "method": {"name": "r²SCAN, with Bader's analysis of the density", "program": "our DFT code", "known_error": "In our tests on over 100 crystals, our DFT code's and VASP's mean charges of an element differed by 0.01 e in the median, and by about 0.3 e at most, in perchlorates, where our DFT code's match a calculation with all the electrons."}, "notes": ["Sites are numbered by element in the order of the structure's list, and are given only where an element's atoms differ by 0.05 e or more.", "A Bader charge is not an oxidation state: in a salt it's usually smaller, and in an alloy it also counts how the atoms share the space.", "Our own script averages the atoms' charges, and gives any maximum of the density on a bond between two like atoms of a non-metal or metalloid to those atoms.", "Electrons between the atoms, as in an electride, count as an atom's unless the density has a maximum there."], "values": {"mean_charges_e": {"Y": 1.39, "Sc": 1.34, "In": -1.38}, "charges_of_unlike_sites_e": {"In1": -1.31, "In2": -1.42}, "mean_basin_volumes_Å3": {"Y": 18.5, "Sc": 14.3, "In": 33.8}}, "structure": {"cell": {"a": 5.286, "b": 7.382, "c": 15.844}, "sites": [["Y", "2a", 0, 0, 0], ["Y", "4i", 0, 0, 0.3282], ["Y", "4j", 0.5, 0, 0.1643], ["Sc", "2d", 0.5, 0, 0.5], ["In", "4h", 0, 0.234, 0.5], ["In", "8l", 0, 0.2582, 0.1624]], "relaxed_in": "r²SCAN", "starting_structure": "a calculated one from the Alexandria database"}, "ground_state": {"method": "r²SCAN", "program": "our DFT code", "energy_above_hull_meV_per_atom": 29, "magnetic_order": "none"}, "run_times": {"this_property": ["Our DFT code, r²SCAN single point with Bader charges (12 atoms, 320 k-points): 13 s on 16 vCPUs (AMD EPYC)."]}}